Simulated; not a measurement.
{"formula": "PtTeSe4", "space_group": "C2/m", "property": "point defect", "of": {"defect": "interstitial Pt"}, "method": {"name": "HSE06 supercell at one k-point, with the atoms held where r²SCAN+rVV10 left them after a search in PBEsol, and corrected for its size", "program": "VASP 6.6.1, with our DFT code for the band gap and the permittivities, and pydefect 0.10.1 for the correction"}, "notes": ["Where Pt has a partly filled d or f shell, its levels are less sure, since its structures and spins come from semilocal functionals, and a hybrid too can misplace such a shell.", "Each charge's spin was chosen at a k-point that splits degenerate levels, and in PBEsol unless another came close there, so a higher one may be the true one. Only its likeliest places were calculated, so a lower one may have been missed. Only the nearest neighbours are listed, so longer bonds may be left out.", "The remaining notes are on the crystal's structure and ground state.", "Without spin–orbit coupling, a narrow gap in r²SCAN+rVV10 of a compound of Sb, Te, Hg or Tl can be too wide as well as too narrow."], "caution": "Some of these results are doubtful; see the notes after them.", "values": {"host_band_gap_eV": 0.43, "stable_charges": null, "transition_levels": [{"charges": "+2/+1", "above_valence_band_eV": null, "below_conduction_band_eV": null}, {"charges": "+1/0", "above_valence_band_eV": null, "below_conduction_band_eV": null}]}, "structure": {"cell": {"a": 12.075, "b": 3.797, "c": 6.588, "beta": 101.02}, "sites": [["Pt", "2a", 0, 0, 0], ["Te", "2d", 0, 0.5, 0.5], ["Se", "4i", 0.1329, 0, 0.3474], ["Se", "4i", 0.3791, 0, 0.0923]], "relaxed_in": "r²SCAN+rVV10", "starting_structure": "a calculated one from the Open Quantum Materials Database"}, "ground_state": {"method": "r²SCAN+rVV10", "program": "our DFT code", "energy_above_hull_meV_per_atom": 63, "magnetic_order": "none"}, "notes_on_the_results": {"notes": ["Charges from +4 to +2 were calculated, in a supercell of 48 atoms whose images lie 10.1 Å apart. There, at one mean-value k-point, away from Γ, VASP relaxed six defect structures with PBEsol, and then, with r²SCAN+rVV10, the best at each charge that the defect held. A relaxation stops, often at its first step in the second functional, once it is predicted to gain under 4 meV more in the first or 8 meV in the second, and that gain is counted. One that runs out of steps may have up to 50 meV left. The size correction (after Kumagai and Oba) uses a static permittivity of 13 to 63 by axis, from our DFT code's perturbation theory with r²SCAN. That functional gives this crystal a direct gap of only 0.40 eV, so the permittivity is a rough one, from a coarse k-mesh that avoids the points of high symmetry.", "VASP then ran HSE06 on one of the defect's structures and on the perfect cell, with the atoms held. Those are the states that were stable in r²SCAN or might become so, with any other spin that lay lowest in PBEsol but that neither of the two could hold, and the hybrid hasn't tested any other charge. The valence-band top is the perfect cell's highest level, moved by r²SCAN's step from its k-point to the true top, and the gap of 0.4 eV is HSE06's by our DFT code. These values leave out spin–orbit coupling, which widens the ground state's gap by 0.02 eV.", "As the Fermi level rises through the gap, the defect's charge seems to go from +2 to +1, then 0. (+2/+1) isn't settled: at a charge of +1, not every starting structure settled in the search for a distortion that traps its electron. (+1/0) isn't settled: at a charge of +1, not every starting structure settled in the search for a distortion that traps its electron. It isn't known whether the defect can turn negative.", "Counting from the valence-band top, the study from r²SCAN+rVV10's energies, in the same gap, has (+2/+1) not settled; (+1/0) not settled. Not all of that study's levels are settled.", "At a charge of +2, it has 6 Se at 2.48 to 2.76 Å.", "The remaining notes are on the crystal's structure and ground state.", "The crystal's relaxation began in space group P-1 with 6 atoms in the primitive cell, and ended within 0.03 Å of the higher symmetry of space group C2/m."], "on_the_method": {"known_error": "This sort of defect wasn't checked systematically, but donors' levels deeper than 0.1 eV were 0.3 eV from measured ones on average, and anion vacancies' 0.5 eV."}}, "run_times": {"this_property": ["Our DFT code, r²SCAN single point, 2 runs (6 atoms): 6 s (72 k-points) and 15 s (288 k-points) on 4 vCPUs (AMD EPYC).", "Our DFT code, r²SCAN single point with band energies (6 atoms, 160 k-points, bands at 390 k-points): 10 s on 16 vCPUs (AMD EPYC).", "Our DFT code, r²SCAN single point with band energies, 2 runs (6 atoms, 160 k-points): 14 s (bands at 91 k-points) and 14 s (bands at 90 k-points) on 4 vCPUs (AMD EPYC).", "Our DFT code, HSE06 single point with band energies, 3 runs (6 atoms, 112 k-points): from 3.0 min (bands at 9 k-points) to 4.0 min (bands at 14 k-points) on 16 vCPUs (AMD EPYC), summing to 10 min.", "Our DFT code, HSE06 single point (6 atoms, 112 k-points): 87 s on 16 vCPUs (AMD EPYC).", "Our DFT code, r²SCAN single point with band energies (6 atoms, 128 k-points, bands at 4 k-points): 10 s on 4 vCPUs (AMD EPYC).", "Our DFT code, r²SCAN DFPT permittivity and Born charges with their ground state (6 atoms, 72 k-points): 91 s on 16 vCPUs (AMD EPYC).", "Our DFT code, r²SCAN DFPT Γ-point phonons with their ground state (6 atoms, 72 k-points): 4.5 min on 16 vCPUs (AMD EPYC).", "pydefect, finite-size charge corrections, 8 runs: 2 to 4 s each on 4 vCPUs, summing to 22 s.", "Its runs, timed or not, include those on the perfect crystal, and the semilocal search for the defect's structures."]}}